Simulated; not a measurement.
{"formula": "CeAu4Cd2", "space_group": "I4/mmm", "property": "surface energy and work function", "of": {"face": "(1 0 0)", "termination": "half a plane of CeCd2, with 2 Au at 1.40 Å beneath it as cut"}, "method": {"name": "r²SCAN on a slab", "program": "dft", "known_error": "In our r²SCAN tests on four faces of Fe and Ni, work functions were 0.25 to 1.0 eV too low, and Fe's mean surface energy matched measurement; other magnets' are untested."}, "notes": ["The slab was started in the crystal's magnetic order, and no other was tried at the face.", "Its f electrons can settle in other orbitals than the crystal's, which isn't checked directly. In our tests that moved a metal's surface energy by about 0.1 J/m², and made an oxide's far too high.", "The surface stress is rough: in our test on one face of a metal, it went from 0.8 to 1.9 N/m with the mesh and the thickness.", "The moments are sizes, for each element's outermost atoms, however deep those lie. Each is within a sphere whose radius is about 0.4 of its atom's shortest bond, so a change in that bond at the face changes the value by that alone.", "The cut leaves half of one plane on each side, and a face that ends in a whole plane can have very different values.", "The slab is bare and stoichiometric. A learned potential (PET-OMat) chose its cut and starting positions, from which r²SCAN relaxed it. A reconstruction may have been missed, and no other thickness was tried.", "The values leave out spin–orbit coupling.", "The remaining notes are on the crystal's structure and ground state.", "r²SCAN leaves the 4f electron of trivalent Ce at the Fermi level, which can make an insulator a metal. A partly filled 4f shell has several states in r²SCAN, and a calculation can end in one that is up to 0.1 eV per atom above the lowest.", "r²SCAN can give a metal moments that are too large, or that the real one lacks, and can choose the wrong order."], "caution": "Some of these results are doubtful; see the notes after them.", "values": {"surface_energy_J_per_m2": 1.17, "work_function_eV": 3.24, "tensile_surface_stress_averaged_over_directions_N_per_m": 0.5, "outer_atoms_move_out_from_slab_middle_A": {"Ce": -0.45, "Cd": -0.32}, "moment_within_spheres_of_topmost_atoms_μB": {"Ce": 1.14}, "their_moment_within_spheres_in_the_crystal_μB": {"Ce": 1.0}}, "structure": {"cell": {"a": 7.178, "c": 5.58}, "sites": [["Ce", "2a", 0, 0, 0], ["Au", "8h", 0.3043, 0.3043, 0], ["Cd", "4d", 0, 0.5, 0.25]], "relaxed_in": "r²SCAN", "starting_structure": "a calculated one from the Open Quantum Materials Database", "slab": {"atoms": 42, "thickness_A": 10.8, "surface_cell": {"a": 9.09, "b": 9.09, "gamma": 104.3}}}, "ground_state": {"method": "r²SCAN", "program": "dft", "energy_above_hull_meV_per_atom": 0, "magnetic_order": "antiferromagnetic"}, "notes_on_the_results": {"notes": ["Those differ slightly, which adds to the error of any difference between the runs, and can by itself fail a check.", "The cut breaks 20.0 Au–Cd (2.95 Å), 15.0 Ce–Au (3.09 to 3.42 Å), 5.0 Au–Au (2.81 Å) and 5.0 Cd–Cd (2.79 Å) bonds per nm², for the two new faces together."]}, "run_times": {"this_property": ["The learned potential PET-OMat, first guess at the structure, which DFT may not use (14 atoms): 9 s on 4 vCPUs (AMD EPYC).", "The learned potential PET-OMat, screening and relaxations of candidate slabs, 3 runs (at most 96 atoms): from 37 s (1 face) to 4.9 min (12 faces) on 16 vCPUs, summing to 6.3 min.", "r²SCAN relaxation in a fixed cell, 4 runs (spin-polarised, cell with vacuum): from 13 min (42 atoms, 16 k-points, 5 steps) to 17 min (56 atoms, 28 k-points, 6 steps) on 16 vCPUs (AMD EPYC), summing to 57 min.", "r²SCAN single point, 7 runs (spin-polarised): from 3.4 min (14 atoms, 684 k-points) to 62 min (42 atoms, 60 k-points, cell with vacuum) on 16 vCPUs (AMD EPYC), summing to 2.4 h.", "r²SCAN relaxation in a fixed cell, with its SCF unconverged, 2 runs (spin-polarised, cell with vacuum): 50 min (42 atoms, 16 k-points) and 58 min (28 atoms, 49 k-points, 2 steps) on 16 vCPUs (AMD EPYC).", "r²SCAN relaxation in a fixed cell, 2 runs (spin-polarised, cell with vacuum): 2.4 h (28 atoms, 49 k-points, 6 steps) and 4.1 h (42 atoms, 16 k-points, 5 steps) on 32 vCPUs.", "r²SCAN single point, with its SCF unconverged (28 atoms, 100 k-points, spin-polarised, cell with vacuum): 45 min on 16 vCPUs (AMD EPYC).", "r²SCAN single point, with its SCF unconverged (42 atoms, 36 k-points, spin-polarised, cell with vacuum): 50 min on 32 vCPUs (AMD EPYC).", "r²SCAN single point, 2 runs (spin-polarised, cell with vacuum): 90 min (28 atoms, 100 k-points) and 2.4 h (42 atoms, 36 k-points) on 32 vCPUs (Intel Xeon).", "r²SCAN single point (14 atoms, 800 k-points, spin-polarised): 11 min on 16 vCPUs (AMD EPYC).", "r²SCAN single point, out of memory (42 atoms, 36 k-points, spin-polarised, cell with vacuum): 3 s on 32 vCPUs (AMD EPYC).", "Together these used 456 vCPU-hours.", "These runs were for 6 cuts of its faces together."]}}